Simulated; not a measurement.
{"formula": "CoNi2Rh", "space_group": "I-4m2", "property": "electric field gradients and quadrupole couplings", "method": {"name": "r²SCAN", "program": "our DFT code", "known_error": "In our tests on 74 crystals, none a known magnet or with a U, 83 quadrupole couplings lay typically 10% from the measured ones, but small ones can be far off, and in four salts with nearly degenerate d orbitals Fe's Mössbauer splittings were mostly 1.6 to 3 times too large."}, "notes": ["The gradients are for atoms at rest. Vzz is the tensor's principal value of largest size. A coupling is the size of eQVzz/h, for the isotope's tabulated quadrupole moment Q (Stone, IAEA, INDC(NDS)-0833, 2021). A site's number counts its element's sites in the structure's order.", "The gradients are those of the magnetic state, whose order, uneven filling of the orbitals or slight distortion can give a site a gradient or an asymmetry that the structure's symmetry forbids. Where it makes a site's atoms differ, the largest is given. An NQR line leaves out the hyperfine field of that order, which would split it.", "The remaining notes are on the crystal's structure and ground state.", "r²SCAN can give a metal moments that are too large, or that the real one lacks, and can choose the wrong order."], "caution": "Some of these results are doubtful; see the notes after them.", "values": {"sites": {"Co": {"Vzz_1e21_V_per_m2": 2.39, "asymmetry": 0.0, "Vzz_axis": "along c", "isotope": "59Co", "quadrupole_coupling_size_MHz": 24.3, "highest_NQR_line_MHz": 5.2}, "Ni1": {"Vzz_1e21_V_per_m2": 0.6, "asymmetry": 0.0, "isotope": "61Ni", "quadrupole_coupling_size_MHz": 2.33, "highest_NQR_line_MHz": 1.17}, "Ni2": {"Vzz_1e21_V_per_m2": 1.61, "asymmetry": 0.0, "isotope": "61Ni", "quadrupole_coupling_size_MHz": 6.31, "highest_NQR_line_MHz": 3.16}, "Rh": {"Vzz_1e21_V_per_m2": 0.6, "asymmetry": 0.0}}}, "structure": {"cell": {"a": 3.655, "c": 6.972}, "sites": [["Co", "2a", 0, 0, 0], ["Ni", "2b", 0, 0, 0.5], ["Ni", "2c", 0, 0.5, 0.25], ["Rh", "2d", 0, 0.5, 0.75]], "relaxed_in": "r²SCAN", "starting_structure": "a calculated one from the Alexandria database"}, "ground_state": {"method": "r²SCAN", "program": "our DFT code", "energy_above_hull_meV_per_atom": 0, "magnetic_order": "ferromagnetic"}, "notes_on_the_results": {"notes": ["By Löwdin's projections, Co's d orbitals hold 7.62 electrons, and dxy + dx²−y² − (dxz + dyz)/2 − dz² is +0.12, with z along the axis of Vzz. These counts move charge from anions to cations, so they compare only between sites with like neighbours, and to about 0.03 electron. A positive imbalance makes Vzz more positive, but uneven p orbitals, which aren't counted, often outweigh it.", "The gradient at Ni1 and Ni2 is less sure than the known error says. In our repeats of gradients over 0.3 × 10²¹ V/m² that passed our other checks, our DFT code's and VASP's sizes differed by over a quarter at 17 of 48 sites of Ni and 12 of 44 of Ir, against 4% of all others.", "At Ni1, Ni2 and Rh, a coarser mesh of k-points may change the gradient by up to a quarter, or by 0.04 × 10²¹ V/m² where it is small.", "The remaining notes are on the crystal's structure and ground state.", "The ground state leaves out spin–orbit coupling, which is strong on Rh, and can change or remove the moments, and with them the order and any gap."]}, "run_times": {"this_property": ["Our DFT code, r²SCAN single point with electric field gradients, 2 runs (4 atoms, spin-polarised): 69 s (8,192 k-points) and 2.6 min (21,296 k-points) on 16 vCPUs (AMD EPYC).", "Our DFT code, r²SCAN single point (4 atoms, 4,500 k-points, spin-polarised): 3.6 min on 4 vCPUs (Intel Xeon).", "Together these used 74 vCPU-minutes."]}}